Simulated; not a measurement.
{"formula": "NaBa4Sb3O12", "space_group": "Im-3m", "property": "relaxed structure and ground state", "method": {"name": "PBEsol", "program": "dft", "in_general": "The crystal is relaxed with density functional theory in a plane-wave PAW code, using PBEsol, a GGA functional, with spin. DFT starts from a learned potential's guess (PET-MAD or PET-OMat) where that lies near the starting structure, and from the starting structure too where the guess goes far. A few collinear magnetic orders are tried wherever a moment survives, and the relaxation keeps the starting symmetry unless such an order lowers it. All this is at 0 K, for perfectly ordered crystals, without zero-point energy, spin–orbit coupling, a Hubbard U or long-range dispersion forces."}, "values": {"volume_Å3_per_atom": 14.18, "density_g_per_cm3": 6.61, "formation_energy_eV_per_atom": -2.214, "band_gap_eV": 1.88, "magnetic_order": "none"}, "structure": {"cell": {"a": 8.278}, "sites": [["Na", "2a", 0, 0, 0], ["Ba", "8c", 0.25, 0.25, 0.25], ["Sb", "6b", 0, 0.5, 0.5], ["O", "12d", 0.25, 0, 0.5], ["O", "12e", 0.2709, 0, 0]], "relaxed_in": "PBEsol", "starting_structure": "a measured one from the Crystallography Open Database", "before_relaxation": {"space_group": "Im-3m", "cell": {"a": 8.279}, "sites": [["Na", "2a", 0, 0, 0], ["Ba", "8c", 0.25, 0.25, 0.25], ["Sb", "6b", 0, 0.5, 0.5], ["O", "12d", 0.25, 0, 0.5], ["O", "12e", 0.2714, 0, 0]]}}, "measured": ["Measured at 298 K: a = 8.279 Å (Reis and Jacobson, Acta Crystallographica C, 1993; COD 2001366). The relaxed volume is the same. In the measured cell, the relaxed fractional coordinates put every atom within 0.01 Å of its measured place."], "notes_on_the_results": {"notes": ["Relaxed NaBa₄Sb₃O₁₂: space group Im-3m, 20 atoms in the primitive cell, 14.18 Å³ per atom, 6.61 g/cm³", "Neighbours: Na has 6 O at 2.24 Å [NaO₆ octahedron]. Ba has 12 O at 2.93 Å [BaO₁₂ cuboctahedron]. Sb has 6 O (2 at 1.90 and 4 at 2.07 Å) [SbO₆ octahedron]. O1 has 2 Sb at 2.07 Å (180° apart) and 4 Ba at 2.93 Å. O2 has 1 Sb at 1.90 Å, 1 Na at 2.24 Å and 4 Ba at 2.93 Å. The shortest Na–Ba distance is 3.58 Å and Ba–Sb 3.58 Å.", "Formation energy: −2.214 eV per atom, from bcc Na (space group Im-3m), bcc Ba (space group Im-3m), rhombohedral Sb (space group R-3m) and O₂ molecules.", "Magnetism: no moments survive from a start with parallel spins.", "Band gap (PBEsol): 1.88 eV. Whether it is direct is left open, since the calculated cell is nearly 4 copies of a smaller one, whose bands it folds together."]}, "run_times": {"this_calculation": ["PBEsol single point, 2 runs (20 atoms): 11 s (6×6×6 k-mesh) and 19 s (32 k-points, spin-polarised) on 4 vCPUs (Intel Xeon).", "PBEsol relaxation (20 atoms, 32 k-points, 5 steps): 17 s on 4 vCPUs (AMD EPYC).", "PBEsol single point with band energies, 2 runs (20 atoms, 32 k-points): 5 s (bands at 4 k-points) and 10 s (bands at 19 k-points) on 4 vCPUs (AMD EPYC).", "Together these used 4.1 vCPU-minutes."]}}